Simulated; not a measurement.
{"formula": "Mg4Ag2Zn3", "space_group": "P-3m1", "property": "electric field gradients and quadrupole couplings", "method": {"name": "r²SCAN", "program": "dft", "known_error": "In our tests on 74 crystals, 83 quadrupole couplings of various elements lay typically 10% from the measured ones, and within 25% four times in five, though small ones can be far off."}, "notes": ["The gradients are for atoms at rest. Vzz is the tensor's principal value of largest size. A coupling is the size of eQVzz/h, for the isotope's tabulated quadrupole moment Q (Stone, IAEA, INDC(NDS)-0833, 2021). A site's number counts its element's sites in the structure's order."], "caution": "Some of these results are doubtful; see the notes after them.", "structure": {"cell": {"a": 4.575, "c": 8.616}, "sites": [["Mg", "2c", 0, 0, 0.3276], ["Mg", "2d", "1/3", "2/3", 0.1126], ["Ag", "2d", "1/3", "2/3", 0.7849], ["Zn", "1a", 0, 0, 0], ["Zn", "2d", "1/3", "2/3", 0.4726]], "relaxed_in": "r²SCAN", "starting_structure": "a calculated one from the Alexandria database"}, "values": {"sites": {"Mg1": {"Vzz_1e21_V_per_m2": 0.01}, "Mg2": {"Vzz_1e21_V_per_m2": 0.45, "asymmetry": 0.01, "isotope": "25Mg", "quadrupole_coupling_size_MHz": 2.15, "highest_NQR_line_MHz": 0.645}, "Ag": {"Vzz_1e21_V_per_m2": -1.75, "asymmetry": 0.02}, "Zn1": {"Vzz_1e21_V_per_m2": -0.79, "asymmetry": 0.03, "Vzz_axis": "along c (towards a neighbouring Mg)", "isotope": "67Zn", "quadrupole_coupling_size_MHz": 2.32, "highest_NQR_line_MHz": 0.695}, "Zn2": {"Vzz_1e21_V_per_m2": 0.63, "asymmetry": 0.06, "Vzz_axis": "along c (towards a neighbouring Ag)", "isotope": "67Zn", "quadrupole_coupling_size_MHz": 1.85, "highest_NQR_line_MHz": 0.556}}}, "ground_state": {"method": "r²SCAN", "program": "dft", "energy_above_hull_meV_per_atom": 74, "magnetic_order": "none"}, "notes_on_the_results": {"notes": ["At Zn1, a coarser mesh of k-points changes the gradient by 7%.", "At Zn2, a coarser mesh of k-points changes the gradient by 10%.", "At Mg1, Mg2 and Ag, a coarser mesh of k-points may change the gradient by up to a quarter, or by 0.04 × 10²¹ V/m² where it is small.", "At Mg1 the asymmetry comes out as 0.36, and 25Mg's coupling and highest NQR line as 0.069 and 0.02 MHz. Only Vzz is given as a value, and it shows only that the gradient is near zero, since in a metal so small a one may be mostly the k-mesh's noise.", "The remaining notes are on the crystal's structure and ground state.", "The crystal's relaxation began in space group C2/m with 9 atoms in the primitive cell, and ended within 0.03 Å of the higher symmetry of space group P-3m1."]}, "run_times": {"this_property": ["r²SCAN single point with electric field gradients, 2 runs (9 atoms): 19 s (1,200 k-points) and 31 s (2,592 k-points) on 16 vCPUs (AMD EPYC)."]}}